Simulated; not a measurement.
{"property": "cleavage", "host": "In", "host_structure": "body-centred tetragonal", "plane": "(1 0 0)", "series": ["The cleavage of body-centred tetragonal In", "The cleavage of body-centred tetragonal crystals on (1 0 0)"], "definition": "The work of separation is the energy to part the crystal at a cut, per unit area, and so is the sum of the two new faces' energies. The rigid one moves the two sides apart with no atom relaxed, and the traction is its slope with the opening. The cut is the one with the lowest relaxed work that was found in the plane's own cell, and the lowest work also counts any wider cell that was searched. Griffith's toughness is the stress intensity at which a sharp mode-I crack on this plane releases the lowest work, by anisotropic elasticity in plane strain. It is given as a range over the directions of the crack's front. It leaves out lattice trapping and plastic flow, so a ductile metal's real toughness is far higher. The z axis is the plane's normal, so a slab's upper face is (1 0 0).", "method": "r²SCAN in VASP 6.6.1 (a patched build), on 10 atoms that are 16.1 Å thick, in a cell of 3.23 × 5.04 Å, with about 12.5 Å of vacuum once they're apart. The learned potential PET-MAD ranked 1 cut of the plane's own cell, and searched the lowest for other forms, in 32 relaxations from shakes and bursts of heat. It searched 3 doubled cells and the 2×2 one likewise, for reconstructions and stepped cuts, in 367 more. r²SCAN then relaxed the starts that are listed, and every value and structure here is DFT's. No atom was added or removed, and a reconstruction of a longer period would be missed. Proposed forms in which a layer peels off, or a whole dense plane of a clean face slides onto other sites, were left out, since in a metastable crystal they begin another phase. The slab's middle, with 2 of its atoms, was held as in the crystal. The rest was relaxed on 128 k-points, and the energy is on 320 k-points, with Methfessel–Paxton smearing of 0.4 eV and, where its faces differ, a dipole correction. A relaxation had that only if the slab has a gap and its two vacuum levels differ by over 1 eV. The closed cell has the same points in the plane, and its cut was opened by lengthening its third vector, with fewer points along that as it opens, which can move the curve's tail by up to 3% of the work. All values are from plane waves to 600 eV and the PAW dataset In_d_GW. Stresses were corrected for the basis's Pulay stress. The clean cells were run without spin. PBEsol, RPBE and r²SCAN+rVV10 repeated the key energies, and the traction at r²SCAN's peak, as single points on its structures, strained to their own lattices, but for r²SCAN+rVV10, which is on r²SCAN's. The other functionals had the starting moments of r²SCAN's magnetic states, and tried no others. Bader's charges are from critic2. Neighbours are listed out to 3.94 Å, or to 1.22 times the nearest one's distance if that is more, and gaps are those on the k-mesh. There is no spin–orbit coupling, zero-point motion or temperature.", "known_errors": "The main method missed its check against published measurements, most of them taken from abstracts or at second hand: Griffith's toughness was off by 64% (1.3 MPa√m) at the median of 12 measured planes of metallic crystals, and too low in 9, as plastic flow adds to the real one, and the order was right in 60% of the pairs whose measurements differ by over 30%. The plane of lowest toughness was one that is seen to cleave most readily in 36 of 47 crystals. In a sample of planes, a finer k-mesh or a thicker slab moved the work by under 1%, but by 3% where a face reconstructs deeply. Single points in a second code, our DFT code, on the same structures gave most works within 2%, and all within about 4%. With dispersion a slab still attracts its images: twice the vacuum raised such functionals' works by up to 0.013 J/m², which is 3% of a layered crystal's. A harder search of the wider cells was then added wherever a wider form competes, except in metallic elements, but such a plane may have a still lower one. The traction is that of the cut of the lowest rigid work, and on the learned potential another cut's peak is over 10% lower in 4% of planes.", "rigid_work_of_separation_J_per_m2": {"r2SCAN": 0.795, "PBEsol": 0.983, "RPBE": 0.528, "r2SCAN+rVV10": 1.128}, "relaxed_work_of_separation_J_per_m2": {"r2SCAN": 0.76, "PBEsol": 0.946, "RPBE": 0.508, "r2SCAN+rVV10": 1.078}, "agreement_on_the_lowest_work": "The methods span 0.57 J/m², or 69% of their mean size.", "peak_traction_GPa": {"r2SCAN": 3.94, "PBEsol": 4.99, "RPBE": 3.16, "r2SCAN+rVV10": 4.76}, "agreement_on_the_traction": "The methods span 1.83 GPa, or 43% of their mean size.", "opening_at_the_peak_r2SCAN_ang": 0.56, "Griffith_toughness_r2SCAN_MPa_sqrt_m": [0.118, 0.164], "stiffness_along_the_normal_r2SCAN_GPa": 59, "cut": {"bonds_broken_in_the_cell": "2 In–In of 3.23 Å, 4 In–In of 3.40 Å", "outermost_atoms": "1 In on both faces", "gap_between_its_atomic_planes_ang": 1.61, "bonds_broken_per_nm2": 36.9, "rigid_work_per_broken_bond_r2SCAN_eV": 0.13}, "perfect_crystal_r2SCAN": {"space_group": "I4/mmm (139)", "conventional_cell_to_which_the_indices_refer": {"a_ang": 3.227, "c_ang": 5.043}, "atoms": [{"element": "In", "neighbours_ang": "4 In at 3.227, 8 In at 3.401", "bader_charge_e": 0.0}]}, "rigid_opening_r2SCAN": {"columns": ["opening_ang", "energy_J_per_m2", "traction_GPa"], "rows": ["0 | 0.0 | 0.0", "0.15 | 0.017 | 2.2", "0.3 | 0.059 | 3.33", "0.45 | 0.113 | 3.84", "0.56 | 0.155 | 3.94", "0.6 | 0.171 | 3.92", "0.8 | 0.247 | 3.82", "1.05 | 0.339 | 3.59", "1.4 | 0.454 | 3.04", "1.9 | 0.582 | 2.16", "2.6 | 0.696 | 1.19", "3.6 | 0.766 | 0.4", "apart | 0.795 | –"]}, "starts_on_the_coarser_mesh_r2SCAN": [{"start": "the rigid cut", "work_J_per_m2": 0.76, "ended": "as the one given"}, {"start": "a shake of the best", "work_J_per_m2": 0.76}, {"start": "the potential's lowest", "cells": 2, "cut": "another, which is stepped", "work_J_per_m2": 0.79}], "relaxed_slab_r2SCAN": {"work_function_eV": 3.97, "outermost_atoms_of_either_face": [{"element": "In", "depth_ang": 0.0, "moved_outwards_ang": -0.17, "moved_sideways_ang": 0.0, "neighbours_ang": "1 In at 3.134, 2 In at 3.227, 4 In at 3.324", "bader_charge_e": 0.06}, {"element": "In", "depth_ang": 1.44, "moved_outwards_ang": 0.0, "moved_sideways_ang": 0.0, "neighbours_ang": "3 In at 3.227, 4 In at 3.324, 4 In at 3.438", "bader_charge_e": -0.01}], "structure": {"cell_ang": [[3.227, 0.0, 0.0], [0.0, 5.043, 0.0], [0.0, 0.0, 27.0]], "atoms_ang": ["In 1.614 2.522 6.424", "In 3.227 5.043 7.868", "In 4.841 7.565 9.558", "In 6.454 10.087 11.095", "In 8.068 12.608 12.704", "In 9.681 15.130 14.318", "In 11.295 17.652 15.927", "In 12.908 20.174 17.464", "In 14.522 22.695 19.154", "In 16.136 25.217 20.598"]}}, "run_times": ["r²SCAN relaxation of the crystal, in VASP (1 atoms): 994 s on 16 vCPUs (AMD EPYC).", "a search of cuts and their faces on the learned potential PET-MAD (10 atoms): 75 s on 16 vCPUs (AMD EPYC).", "r²SCAN relaxation of a slab, in VASP, 3 runs (10 to 20 atoms): 1,065 to 5,215 s each on 16 vCPUs (AMD EPYC).", "r²SCAN relaxation of a slab, from a shake, in VASP (10 atoms): 5,595 s on 16 vCPUs (Intel Xeon).", "r²SCAN single point of the closed cell, in VASP (10 atoms): 1,785 s on 16 vCPUs (Intel Xeon).", "r²SCAN single point of a slab, in VASP, 2 runs (10 atoms): 1,663 to 2,491 s each on 16 vCPUs (AMD EPYC).", "r²SCAN single point of a partly opened cut, in VASP, 11 runs (10 atoms): 2,109 to 4,690 s each on 16 vCPUs (AMD EPYC, Intel Xeon).", "PBEsol relaxation of the crystal, in VASP (1 atoms): 241 s on 16 vCPUs (AMD EPYC).", "PBEsol single point of the closed cell, in VASP (10 atoms): 716 s on 16 vCPUs (Intel Xeon).", "PBEsol single point of a slab, in VASP, 2 runs (10 atoms): 1,038 to 1,187 s each on 16 vCPUs (AMD EPYC, Intel Xeon).", "PBEsol single point of a partly opened cut, in VASP (10 atoms): 1,620 s on 16 vCPUs (AMD EPYC).", "RPBE relaxation of the crystal, in VASP (1 atoms): 546 s on 16 vCPUs (AMD EPYC).", "RPBE single point of the closed cell, in VASP (10 atoms): 1,320 s on 16 vCPUs (AMD EPYC).", "RPBE single point of a slab, in VASP, 2 runs (10 atoms): 587 to 710 s each on 16 vCPUs (AMD EPYC).", "RPBE single point of a partly opened cut, in VASP (10 atoms): 2,400 s on 16 vCPUs (Intel Xeon).", "r²SCAN+rVV10 single point of the closed cell, in VASP (10 atoms): 1,635 s on 16 vCPUs (AMD EPYC).", "r²SCAN+rVV10 single point of a slab, in VASP, 2 runs (10 atoms): 1,797 to 2,354 s each on 16 vCPUs (AMD EPYC, Intel Xeon).", "r²SCAN+rVV10 single point of a partly opened cut, in VASP (10 atoms): 3,845 s on 16 vCPUs (Intel Xeon).", "a search of faces in a wider cell on the learned potential PET-MAD, 4 runs (20 to 40 atoms): 104 to 463 s each on 16 vCPUs (AMD EPYC).", "r²SCAN phonons and stiffness of the unstrained crystal, in VASP (32 atoms): 9,486 s on 32 vCPUs (AMD EPYC)."]}